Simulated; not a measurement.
{"formula": "CaNb2O4", "space_group": "Pbcm", "property": "Seebeck coefficient against doping and temperature", "of": {"carriers": "holes"}, "method": {"name": "Boltzmann equation at a constant relaxation time, on r²SCAN's bands with spin–orbit coupling", "program": "The DFT code and BoltzTraP2 26.3.1", "known_error": "In our only tests with gaps over 1 eV in r²SCAN, on three oxides and TiCoSb, whose gaps reach 2.2 eV, it fell short of all 14 measured coefficients, typically by a third. Our checks add no k-points between the lines that a note describes, so a value can occasionally be off by several times what they show, above all where many bands cross near an edge, as in a supercell."}, "notes": ["Each mass is that of one parabolic band with as many holes and the same conductivity or Seebeck coefficient.", "The values without an axis are for grains of all orientations side by side.", "While one sign of carrier conducts, the coefficient depends on how the relaxation time changes with energy, and not on its length. The second set of values has scattering in proportion to the density of states, which in doped crystals missed measurements by more, nearly always falling short, and sometimes had the wrong sign.", "The highest power factor is sought among the dopings of 10¹⁷ to 10²¹ per cm³ that give the coefficient the carriers' own sign, and leave the Fermi level within 0.5 eV of the gap.", "Doping only moves the Fermi level in the static crystal's bands, which is crude at 10²¹ per cm³. Phonon drag and polarons are left out, and whether the crystal can be so doped or so heated isn't calculated.", "The remaining notes are on the crystal's structure and ground state.", "The gap in r²SCAN is typically 20 to 30% too narrow, by our tests."], "values": {"net_doping_per_cm3": [1e+18, 1e+19, 1e+20, 1e+21], "seebeck_coefficient_microvolt_per_K": {"300 K": [447, 253, 94, 25], "600 K": [541, 344, 163, 50], "900 K": [598, 401, 213, 80]}, "seebeck_coefficient_with_scattering_by_density_of_states_microvolt_per_K": {"300 K": [397, 206, 58, -2], "600 K": [485, 289, 112, -1], "900 K": [536, 339, 151, 9]}, "seebeck_coefficient_by_axis_microvolt_per_K": {"a": {"300 K": [447, 253, 95, 28], "600 K": [542, 345, 164, 60], "900 K": [602, 405, 218, 95]}, "b": {"300 K": [445, 252, 92, null], "600 K": [537, 340, 157, 14], "900 K": [585, 388, 196, 24]}, "c": {"300 K": [447, 254, 95, 29], "600 K": [542, 346, 165, 56], "900 K": [602, 405, 217, 87]}}, "conductivity_over_relaxation_time_1e18_per_ohm_m_s": {"300 K": [0.039, 0.39, 3.6, 25], "600 K": [0.036, 0.36, 3.4, 24], "900 K": [0.033, 0.33, 3.2, 23]}, "conductivity_over_relaxation_time_by_axis_1e18_per_ohm_m_s": {"a": {"300 K": [0.046, 0.45, 4.2, 31], "600 K": [0.042, 0.42, 4.0, 30], "900 K": [0.039, 0.39, 3.7, 29]}, "b": {"300 K": [0.029, 0.28, 2.6, null], "600 K": [0.026, 0.26, 2.4, 13], "900 K": [0.023, 0.23, 2.1, 11]}, "c": {"300 K": [0.044, 0.44, 4.1, 30], "600 K": [0.041, 0.41, 3.9, 29], "900 K": [0.038, 0.38, 3.6, 28]}}, "undoped_seebeck_coefficient_microvolt_per_K": {"900 K": 276}, "undoped_seebeck_coefficient_with_scattering_by_density_of_states_microvolt_per_K": {"900 K": 780}, "undoped_seebeck_coefficient_by_axis_microvolt_per_K": {"a": {"900 K": 456}, "b": {"900 K": null}, "c": {"900 K": 386}}, "undoped_conductivity_over_relaxation_time_1e18_per_ohm_m_s": {"900 K": 0.00066}, "undoped_conductivity_over_relaxation_time_by_axis_1e18_per_ohm_m_s": {"a": {"900 K": 0.00068}, "b": {"900 K": 0.00059}, "c": {"900 K": 0.00069}}, "undoped_carriers_of_each_sign_per_cm3": {"900 K": 1.3e+16}, "fermi_level_below_the_valence_band_top_eV": {"300 K": [-0.07, 0.0, 0.1, 0.4], "600 K": [-0.2, -0.07, 0.08, 0.39], "900 K": [-0.35, -0.17, 0.04, 0.37]}, "conductivity_mass_in_electron_masses": {"300 K": [0.72, 0.72, 0.77, 1.1], "600 K": [0.78, 0.78, 0.82, 1.2], "900 K": [0.85, 0.85, 0.89, 1.2]}, "seebeck_mass_in_electron_masses": {"300 K": [0.69, 0.7, 0.72, 0.82], "600 K": [0.72, 0.72, 0.74, 0.85], "900 K": [0.75, 0.75, 0.77, 0.93]}, "highest_power_factor_over_relaxation_time_1e10_W_per_m_K2_s": {"300 K": 3.4, "600 K": 9.3, "900 K": 16}, "doping_at_that_power_factor_per_cm3": {"300 K": 5e+19, "600 K": 1e+20, "900 K": 3e+20}, "seebeck_coefficient_at_that_power_factor_microvolt_per_K": {"300 K": 129, "600 K": 137, "900 K": 141}, "gap_of_these_bands_eV": 1.52}, "structure": {"cell": {"a": 5.058, "b": 11.898, "c": 5.844}, "sites": [["Ca", "4d", 0.1915, 0.0037, 0.25], ["Nb", "4c", 0.3439, 0.25, 0], ["Nb", "4d", 0.1597, 0.7464, 0.25], ["O", "4d", 0.4861, 0.8565, 0.25], ["O", "4d", 0.4941, 0.6402, 0.25], ["O", "8e", 0.0074, 0.1379, 0.5043]], "relaxed_in": "r²SCAN", "starting_structure": "a measured one from the Crystallography Open Database"}, "ground_state": {"method": "r²SCAN", "program": "dft", "energy_above_hull_meV_per_atom": 0, "magnetic_order": "none"}, "notes_on_the_results": {"notes": ["The bands have a gap of 1.52 eV, against a gap of 1.52 eV without spin–orbit coupling.", "Within 0.3 eV of their top, the valence bands have maxima at Γ (one valley).", "The sums count the calculated bands' states within 1.2 eV of the band edges, with BoltzTraP2's limit on the Fermi function's argument (fd._FD_XMAX) set to 60. For the second set, our script finds the mean squared velocity at each energy in bins of 0.005 meV, on up to eight randomly shifted k-meshes.", "BoltzTraP2 interpolated the bands from 738 k-points that symmetry leaves distinct, and misses further points near the edges by about 2 meV. The crystal's lattice planes lie up to 11.9 Å apart, so each k-point near a band edge was put on a line of 16 across the zone, at right angles to those planes. As a check, the sums were repeated with lines of half as many, and with a Fourier series that is smoother from one line to the next, each time with other random shifts. That changes the given tables of Seebeck coefficients and conductivities by 5% or less, with a coefficient's size taken as at least 86 μV/K and at most 500. Any that it changes by over 5%, or doesn't give, is null, as is an axis's coefficient wherever its conductivity is. So is any mass or power factor that rests on one, or itself changes by over 10%, or whose best doping isn't settled.", "The undoped values hang on the gap, and the coefficient above all on the assumption that electrons and holes have the same relaxation time. At 900 K they hold only for a perfect crystal, since a real one's defects can outnumber so few carriers. At 300 and 600 K so few carriers cross the gap that they aren't given."]}, "run_times": {"this_property": ["r²SCAN+SOC single point with band energies, 7 runs (28 atoms, 24 k-points): from 44 s (bands at 26 k-points) to 4.2 min (bands at 142 k-points) on 16 vCPUs, summing to 16 min.", "BoltzTraP2, band interpolation and Boltzmann transport, 3 runs (28 atoms, 21 bands): from 25 s (403 irreducible k-points) to 32 s (738 irreducible k-points) on 4 vCPUs (AMD EPYC), summing to 86 s.", "BoltzTraP2, band interpolation and search for valleys (28 atoms, 21 bands, 178 irreducible k-points): 2 s on 4 vCPUs (AMD EPYC).", "Together these used 4.3 vCPU-hours."]}}